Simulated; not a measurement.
{"formula": "Sr2Pd4BiSb3", "space_group": "P-4m2", "property": "electric field gradients and quadrupole couplings", "method": {"name": "r²SCAN", "program": "our DFT code", "known_error": "In our tests on 74 crystals, 83 quadrupole couplings of various elements lay typically 10% from the measured ones, and within 25% four times in five, though small ones can be far off."}, "notes": ["The gradients are for atoms at rest. Vzz is the tensor's principal value of largest size. A coupling is the size of eQVzz/h, for the isotope's tabulated quadrupole moment Q (Stone, IAEA, INDC(NDS)-0833, 2021, and for Bi arXiv:2503.19488). A site's number counts its element's sites in the structure's order. The gradients are calculated with harder PAW data than usual, which can change the gradients at elements other than Bi by about a tenth.", "Spin–orbit coupling is left out, which can move the gradients at and beside Bi and Sb. In our tests it moved some heavy elements' by next to nothing, and Bi's in Bi₂Se₃ by over half."], "caution": "Some of these results are doubtful; see the notes after them.", "values": {"sites": {"Sr": {"Vzz_1e21_V_per_m2": 1.29, "asymmetry": 0.18, "isotope": "87Sr", "quadrupole_coupling_size_MHz": 9.54, "highest_NQR_line_MHz": 1.59}, "Pd1": {"Vzz_1e21_V_per_m2": 1.05, "asymmetry": 0.0, "isotope": "105Pd", "quadrupole_coupling_size_MHz": 16.8, "highest_NQR_line_MHz": 5.04}, "Pd2": {"Vzz_1e21_V_per_m2": 0.57, "asymmetry": 0.0, "isotope": "105Pd", "quadrupole_coupling_size_MHz": 9.11, "highest_NQR_line_MHz": 2.73}, "Pd3": {"Vzz_1e21_V_per_m2": -2.4, "asymmetry": 0.68, "isotope": "105Pd", "quadrupole_coupling_size_MHz": 38.3, "highest_NQR_line_MHz": 10.7}, "Bi": {"Vzz_1e21_V_per_m2": -54.2, "asymmetry": 0.0, "Vzz_axis": "along c", "isotope": "209Bi", "quadrupole_coupling_size_MHz": 553, "highest_NQR_line_MHz": 92.2}, "Sb1": {"Vzz_1e21_V_per_m2": -14.1, "asymmetry": 0.0, "isotope": "121Sb", "quadrupole_coupling_size_MHz": 186, "highest_NQR_line_MHz": 55.7}, "Sb2": {"Vzz_1e21_V_per_m2": 2.23, "asymmetry": 0.76, "isotope": "121Sb", "quadrupole_coupling_size_MHz": 29.3, "highest_NQR_line_MHz": 8.07}}}, "structure": {"cell": {"a": 4.692, "c": 10.875}, "sites": [["Sr", "2g", 0, 0.5, 0.2363], ["Pd", "1a", 0, 0, 0], ["Pd", "1b", 0.5, 0.5, 0], ["Pd", "2g", 0, 0.5, 0.6351], ["Bi", "1c", 0.5, 0.5, 0.5], ["Sb", "1d", 0, 0, 0.5], ["Sb", "2g", 0, 0.5, 0.8765]], "relaxed_in": "r²SCAN", "starting_structure": "a calculated one from the Alexandria database"}, "ground_state": {"method": "r²SCAN", "program": "our DFT code", "energy_above_hull_meV_per_atom": 0, "magnetic_order": "none"}, "notes_on_the_results": {"notes": ["By Löwdin's projections, Bi's p orbital along the axis of Vzz holds 1.26 electrons, and the two across it 0.98 each on average. These counts move charge from anions to cations, so they compare only between sites with like neighbours, and to about 0.03 electron. In our tests such counts followed large changes of a gradient, but not always those of about 10%.", "The gradient at Pd1, Pd2 and Pd3 is what is left of large parts that cancel. In our repeats of gradients over 0.3 × 10²¹ V/m² that passed our other checks, our DFT code's and VASP's sizes differed by over a quarter at 3 of 36 sites of Pd and 12 of 55 of Pt.", "At Sr, Pd1, Pd2, Pd3, Sb1 and Sb2, a coarser mesh of k-points may change the gradient by up to a quarter, or by 0.04 × 10²¹ V/m² where it is small."]}, "run_times": {"this_property": ["Our DFT code, r²SCAN single point with electric field gradients (10 atoms, 1,620 k-points, 800 eV cutoff): 1.7 min on 16 vCPUs (AMD EPYC).", "Our DFT code, r²SCAN single point with electric field gradients (10 atoms, 768 k-points, 800 eV cutoff): 2.8 min on 4 vCPUs (AMD EPYC).", "Our DFT code, r²SCAN single point (10 atoms, 384 k-points): 43 s on 4 vCPUs (AMD EPYC).", "Together these used 42 vCPU-minutes."]}}